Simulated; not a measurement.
{"formula": "Co4Zn9", "space_group": "I-43m", "property": "Bader charges", "method": {"name": "r²SCAN, with Bader's analysis of the density", "program": "our DFT code", "known_error": "In our tests on over 100 crystals, our DFT code's and VASP's mean charges of an element differed by 0.01 e in the median, and by about 0.3 e at most, in perchlorates, where our DFT code's match a calculation with all the electrons."}, "notes": ["Sites are numbered by element in the order of the structure's list, and are given only where an element's atoms differ by 0.05 e or more.", "A Bader charge is not an oxidation state: in a salt it's usually smaller, and in an alloy it also counts how the atoms share the space.", "Our own script averages the atoms' charges, and gives any maximum of the density on a bond between two like atoms of a non-metal or metalloid to those atoms.", "Electrons between the atoms, as in an electride, count as an atom's unless the density has a maximum there.", "The remaining notes are on the crystal's structure and ground state.", "r²SCAN puts the magnetic metals Cr, Fe and Co too low in energy beside many of their compounds, so one that has been made can seem unstable, most of all where that element is among its competing phases.", "r²SCAN can give a metal moments that are too large, or that the real one lacks, and can choose the wrong order."], "values": {"mean_charges_e": {"Co": -0.15, "Zn": 0.07}, "charges_of_unlike_sites_e": {"Co1": -0.07, "Co2": -0.22}, "mean_basin_volumes_Å3": {"Co": 11.6, "Zn": 13.6}}, "structure": {"cell": {"a": 8.78}, "sites": [["Co", "8c", 0.0958, 0.0958, 0.0958], ["Co", "8c", 0.3335, 0.3335, 0.3335], ["Zn", "12e", 0.3549, 0, 0], ["Zn", "24g", 0.2018, 0.2018, 0.5541]], "relaxed_in": "r²SCAN", "starting_structure": "a guess, made by putting other elements into another crystal's structure, and relaxing or resizing it with learned potentials"}, "ground_state": {"method": "r²SCAN", "program": "our DFT code", "energy_above_hull_meV_per_atom": 21, "magnetic_order": "ferromagnetic"}, "run_times": {"this_property": ["Our DFT code, r²SCAN single point with Bader charges (26 atoms, 256 k-points, spin-polarised): 1.8 min on 16 vCPUs (Intel Xeon)."]}}